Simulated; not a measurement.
{"formula": "Rb2AcNpSe4", "space_group": "P2/m", "property": "magnetic ground state among collinear orders", "method": {"name": "r²SCAN+rVV10", "program": "dft", "known_error": "On compounds of Ce, Yb and the actinides in our tests, it told rightly whether a magnet has a net moment or is an antiferromagnet in 29 of 41, and gave moments to 30 of 43 that have no magnetic order."}, "notes": ["The moments are spins alone, and a site's is that within a sphere whose radius is about 0.4 of its atom's shortest bond.", "The values with spin–orbit coupling rest on a further run, with no atom moved and the spins started along c. All the others leave it out. A small change in an actinide's spin doesn't show that the coupling matters little.", "A partly filled 5f shell has several states in r²SCAN, and a calculation can end in one that is up to 0.1 eV per atom above the lowest, with another gap and another ranking of the magnetic orders.", "The moments on neptunium are the spins alone, without the orbital moment, which opposes the spin and is usually as large or larger. The real moments on neptunium, and their order, may be quite different, or they may vanish.", "r²SCAN puts the filled 5f levels of neptunium too high and the empty ones too low, so the real gap may be much wider than r²SCAN's.", "With spin–orbit coupling a gap in r²SCAN+rVV10 is usually too narrow, so it needn't be nearer the real one than the gap without."], "caution": "Some of these results are doubtful; see the notes after them.", "values": {"magnetic_order": "ferromagnetic", "kind_of_order_is_decided_in_this_method": false, "net_moment_μB_per_formula_unit": 4.0, "magnetisation_T": 0.17, "site_moments_μB": {"Np": 3.76}, "with_spin_orbit": {"sizes_of_spin_moments_μB": {"Np": 3.64}, "net_spin_moment_μB_per_formula_unit": 3.88}, "without_it_on_the_same_k_points": {"sizes_of_spin_moments_μB": {"Np": 3.76}, "net_spin_moment_μB_per_formula_unit": 4.0}, "list_of_orders": [{"order": "spins opposed in none of the Np–Np pairs at 4.46 Å, none at 7.73 Å and all at 8.30 Å", "energy_meV_per_magnetic_atom": -1.8}, {"order": "spins opposed in none of the Np–Np pairs at 4.46 Å, all at 7.73 Å and all at 8.30 Å", "energy_meV_per_magnetic_atom": -0.4}, {"order": "spins opposed in none of the Np–Np pairs at 4.46 Å, all at 7.73 Å and none at 8.30 Å", "energy_meV_per_magnetic_atom": -0.3}, {"order": "parallel spins", "energy_meV_per_magnetic_atom": 0}, {"order": "spins opposed in all of the Np–Np pairs at 4.46 Å, all at 7.73 Å and all at 8.30 Å", "energy_meV_per_magnetic_atom": 2.1}]}, "structure": {"cell": {"a": 7.731, "b": 4.461, "c": 8.296, "beta": 108.05}, "sites": [["Rb", "1a", 0, 0, 0], ["Rb", "1e", 0.5, 0.5, 0], ["Ac", "1f", 0, 0.5, 0.5], ["Np", "1g", 0.5, 0, 0.5], ["Se", "2m", 0.2477, 0, 0.709], ["Se", "2n", 0.2767, 0.5, 0.2975]], "relaxed_in": "r²SCAN+rVV10", "starting_structure": "a calculated one from the Alexandria database"}, "ground_state": {"method": "r²SCAN+rVV10", "program": "dft", "energy_above_hull_meV_per_atom": 9}, "notes_on_the_results": {"notes": ["By their coarse meshes of k-points, the list's energies can be several meV off.", "The magnetic order is undecided, since the lowest states are too close to rank with confidence. One of them has opposed spins and no net moment, and the values are for another.", "This is the lowest state found from nine collinear starts. The list's distances and energies, per Np, are from rougher runs with fewer k-points, on the structure relaxed from parallel spins. With the full k-points, and relaxed only where that promised a gain, the best other state lies within 0.1 meV per Np of it. The gap depends on the order: in r²SCAN+rVV10 and on the same k-points, another state, with opposed spins and no net moment, has a gap that is 0.12 eV wider. In the rougher runs, an opposed order at +2.1 meV per Np has a gap in r²SCAN+rVV10 that is 0.42 eV wider than parallel spins'. The list leaves out further states, from +2.7 up."]}}